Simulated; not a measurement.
{"formula": "Sc2CAs", "space_group": "P6_3/mmc", "property": "optical response and colour of a metal", "method": {"name": "r²SCAN", "program": "dft", "known_error": "In our tests on 21 metals, its reflectance near 633 nm missed the measured one by 4 percentage points in the median, but by 19 to 28 in copper, TiN and AuAl₂, and in an earlier test by 38 in VN."}, "notes": ["The spectrum is that of independent particles, without local fields or spin–orbit coupling. The free electrons' damping isn't calculated, but taken as 0.1 eV. The transitions between bands are smeared by 0.1 eV, and their lifetimes, which would smooth peaks and dips, are left out.", "A reflectance is a flat surface's at normal incidence, and the colour is that of its mirror reflection in daylight. They and ε are means over polarisations. The film is free-standing and has that mean ε, and the sunlight is AM1.5G. The sphere is far smaller than the wavelength, and a value for a range is a mean over photon energy. The dip is the lowest clear local minimum from 390 to 750 nm, and its place is only rough.", "The lowest plasmon is taken as the first energy at which ε₁ rises through zero with an ε₂ under 2, or under 5 if that zero is sharp. The strongest peak of energy loss can lie far higher. Over 8 eV ε₁ often grazes zero, so the plasmon can be many eV wide, and another zero could have counted. Its energy hasn't been tested against measurement."], "structure": {"cell": {"a": 3.385, "c": 13.127}, "sites": [["Sc", "4f", "1/3", "2/3", 0.5935], ["C", "2a", 0, 0, 0], ["As", "2c", "1/3", "2/3", 0.25]], "relaxed_in": "r²SCAN", "starting_structure": "a calculated one from the Alexandria database"}, "values": {"unscreened_plasma_energy_of_free_electrons_eV": 5.05, "least_unscreened_plasma_energy_over_polarisations_eV": 0.73, "polarisation_of_plasmon_and_onset": "across c", "lowest_plasmon_eV": 17.69, "interband_onset_eV": 0.51, "reflectance_percent": {"450 nm": 51, "550 nm": 49, "633 nm": 47, "650 nm": 48}, "permittivity_at_633_nm": {"ε1": 3.4, "ε2": 11}, "dip_in_reflectance": {"wavelength_nm": 600, "reflectance_percent": 45}, "interband_ε2": {"0.5 eV": 1.3, "0.75 eV": 2.9, "1 eV": 6.3, "1.25 eV": 16, "1.5 eV": 14, "2 eV": 11, "3 eV": 7.0, "5 eV": 7.6}, "colour_CIELAB": {"L*": 75, "a*": -4, "b*": -2, "C*": 4}, "sunlight_absorbed_by_an_opaque_piece_percent": 46, "daylight_through_a_10_nm_film_percent": 31, "width_of_hyperbolic_range_eV": 0.72, "absorption_of_a_small_sphere_in_water_um2_per_um3": {"400 to 700 nm": 23, "700 to 1350 nm": 6.6}, "mean_interband_ε2_from_800_to_2500_nm": 8.6}, "ground_state": {"method": "r²SCAN", "program": "dft", "energy_above_hull_meV_per_atom": 122, "magnetic_order": "none"}, "notes_on_the_results": {"notes": ["The free electrons' plasma energy is 5.05 eV (6.2 across c and 0.7 along c). The plasmon is given for light polarised across c, where the crystal conducts best. That polarisation's ε₁ first rises through zero at 3.24 eV, but with an ε₂ of 4.7 that is too damped to count as a plasmon. With such a loss a zero counts only if its width is under a fifth of its energy, and this one's width is 1.17 eV. The lowest zero that is sharp, or has little loss, is the plasmon at 17.69 eV.", "Up to 8 eV, the mean ε₂ of the transitions between bands has local peaks of 17 at 1.4 eV, 16 at 2.4 eV, 9.6 at 4.6 eV and 7.7 at 7.5 eV. For light polarised across c, the ε₂ of the transitions between bands first reaches 1 at 0.51 eV. A clear window, in which it stays under 1 just above the plasmon, is looked for only where the plasmon lies under 5 eV.", "At 633 nm, by axis, ε is −2.9 + 12i across c and 16 + 11i along c. Depending on the polarisation, it reflects 50% across c and 41% along c, a contrast of 9 points.", "Between 0.5 and 5 eV, a small sphere of it in water absorbs with its most prominent peak at 3.04 eV, where its cross-section for each volume is 47 μm² per μm³ and ε is −1.9 + 5.2i for the polarisation that absorbs most. The sphere's plasmon needs ε₁ near −3.5 and a small ε₂.", "From 0.3 eV, the lowest energy that is looked at, to 1.02 eV the crystal is hyperbolic: ε₁ is negative for one polarisation and positive for another, and in both larger in size than ε₂. The loss matters least at 0.64 eV, where ε is −73 + 15i across c and 20 + 4.3i along c. Its upper end is set by the negative ε₁, and just beyond it ε is −11 + 11i across c."]}, "run_times": {"this_property": ["r²SCAN single point with independent-particle optics (8 atoms, 676 k-points, 102 bands, k·p interpolation between the k-points): 55 s on 4 vCPUs (Intel Xeon)."]}}